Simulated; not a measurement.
{"formula": "CsInTe2", "space_group": "C2/c", "property": "the gap in a hybrid whose share of exact exchange follows the crystal's screening", "method": {"name": "a dielectric-dependent hybrid, starting from the crystal as relaxed in r²SCAN+rVV10", "program": "dft", "run_in": "DD-r²SCANH with spin–orbit coupling", "in_general": "DD-r²SCANH is r²SCAN with a share 1/ε∞ of exact exchange at every range. Elements beyond Ni bring spin–orbit coupling, except beside some lanthanides. Zero-point motion, narrowing wide gaps by up to 1 eV, is omitted. Allowing for both, over 39 solids (Riemelmoser et al., 2026, Nat. Commun. 17, 8323) its mean error was 0.1 eV for gaps under 4.5 eV and 0.4 above. HSE06 rivals it only below 2 eV. The DFT code gives the permittivity and the levels, and our own scripts find the band edges among them.", "caveats": ["This hybrid has no fitted number, but its authors chose r²SCAN as its base by agreement with measured band gaps, and this crystal may have been among those compared."]}, "values": {"band_gap_by_DD-r²SCANH_in_eV": 2.63, "excess_of_the_least_direct_gap_over_the_band_gap_by_DD-r²SCANH_in_eV": 0, "electronic_permittivity_by_r²SCAN": 5.36}, "structure": {"cell": {"a": 12.387, "b": 12.387, "c": 18.161, "beta": 99.83}, "sites": [["Cs", "8f", 0.0354, 0.1874, 0.3966], ["Cs", "8f", 0.2158, 0.4368, 0.1125], ["In", "8f", 0.1028, 0.1871, 0.6647], ["In", "8f", 0.1463, 0.4368, 0.8334], ["Te", "4e", 0, 0.4209, 0.25], ["Te", "4e", 0, 0.9542, 0.25], ["Te", "8f", 0.0471, 0.3127, 0.9314], ["Te", "8f", 0.2042, 0.0606, 0.5679], ["Te", "8f", 0.2337, 0.188, 0.2513]], "relaxed_in": "r²SCAN+rVV10", "starting_structure": "a measured one from the Crystallography Open Database"}, "notes_on_the_results": {"notes": ["The DFT code calculated the crystal as relaxed in r²SCAN+rVV10, with no atom moved, in the dielectric-dependent hybrid DD-r²SCANH, which here is r²SCAN with 18.6% exact exchange at every range.", "That share is the inverse of the electronic permittivity, which by perturbation theory in r²SCAN is 5.36, the mean of the principal values 4.82, 5.63 and 5.64.", "Band gap in DD-r²SCANH, with spin–orbit coupling: 2.63 eV, direct, at Γ. Without the coupling the band gap is 2.90 eV."]}, "run_times": {"this_calculation": ["r²SCAN DFPT permittivity and Born charges with their ground state (32 atoms, 16 k-points, further k-points of its own for the field's response): 5.9 min on 16 vCPUs (Intel Xeon).", "r²SCAN-based global hybrid single point with band energies (32 atoms, 4 k-points, bands at 3 k-points): 10 min on 32 vCPUs (Intel Xeon).", "r²SCAN+SOC single point with band energies (32 atoms, 9 k-points, with a search for the band edges over many further k-points): 66 s on 16 vCPUs (Intel Xeon).", "r²SCAN-based global hybrid+SOC single point (32 atoms, 4 k-points): 66 min on 32 vCPUs (Intel Xeon).", "Together these used 43 vCPU-hours."]}}